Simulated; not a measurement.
{"formula": "Bi2AlCrO6", "space_group": "R3", "property": "relaxed structure and formation energy", "method": {"name": "r²SCAN+U (U = 1 eV on Cr)", "program": "dft", "known_error": "On oxides and halides with a U in our tests, it missed measured formation enthalpies by 0.03 eV per atom and volumes by 1% on average. Its competing phases and elements may have used any of our builds. Put on one zero, their energies agreed within 0.13 meV per atom in nine of ten, but about one magnetic run in fifty ended in another state."}, "notes": ["A learned potential took the relaxation's first steps, and DFT finished it. No distortion of lower symmetry was looked for, except any that an order of spins or orbitals brings, so the crystal may be unstable against one.", "The values with spin–orbit coupling rest on a further run, with no atom moved and the spins started along c. All the others leave it out. In our tests on four compounds of Pb, formation energies lay 0.12 eV per atom below measured enthalpies on average without the coupling, and 0.03 below with it.", "The hull is built from a list of measured and predicted phases of these elements, in the same method. Most of those were relaxed by a learned potential and then loosely by DFT, which in a few left the potential's cell as it was.", "The energies of the metals with a U, and of O₂, F₂ and Cl₂, each have a shift that is fitted to measured formation enthalpies.", "A label such as Bi1 counts that element's sites, in the structure's order.", "The formation energy is relative to rhombohedral Bi, fcc Al, Cr's fitted energy and O₂'s fitted energy.", "Our list of phases has no other structure of this formula, so none was compared.", "Its gap is called direct or indirect in the zone of the magnetic cell, which is twice as large as the crystal's primitive cell and folds its bands.", "In our tests on oxides, the gap in r²SCAN with a U missed measured ones by 0.5 eV on average, and was about as often too wide as too narrow.", "With spin–orbit coupling a gap in r²SCAN+U is usually too narrow, so it needn't be nearer the real one than the gap without.", "r²SCAN+U can choose the wrong magnetic order, or give one to a crystal that really has none."], "structure": {"cell": {"a": 5.449, "c": 13.479}, "sites": [["Bi", "3a", 0, 0, 0], ["Bi", "3a", 0, 0, 0.4988], ["Al", "3a", 0, 0, 0.2235], ["Cr", "3a", 0, 0, 0.7219], ["O", "9b", 0.1171, 0.3399, 0.2932], ["O", "9b", 0.1217, 0.7676, 0.796]], "relaxed_in": "r²SCAN+U (U = 1 eV on Cr)", "before_relaxation": {"source": "a calculated one from the Alexandria database", "space_group": "R3", "cell": {"a": 5.508, "c": 13.628}, "sites": [["Bi", "3a", 0, 0, 0], ["Bi", "3a", 0, 0, 0.4988], ["Al", "3a", 0, 0, 0.2243], ["Cr", "3a", 0, 0, 0.7229], ["O", "9b", 0.1088, 0.3383, 0.2944], ["O", "9b", 0.1148, 0.7599, 0.7977]]}}, "values": {"formation_energy_eV_per_atom": -2.101, "energy_above_hull_meV_per_atom": 39, "band_gap_eV": 2.75, "gap_is_direct": false, "least_direct_gap_eV": 2.78, "density_g_per_cm3": 8.52, "volume_Å3_per_atom": 11.55, "magnetic_order": "antiferromagnetic", "kind_of_order_is_decided_in_this_method": true, "net_moment_μB_per_formula_unit": 0.0, "formation_energy_with_spin_orbit_eV_per_atom": -2.006, "band_gap_with_spin_orbit_eV": 2.36, "dimensions_of_bonding": 3, "is_polar": true, "nearest_neighbours_Å": {"Al–O": 1.88, "Cr–O": 1.97, "Bi–O": 2.3}, "neighbours": {"Bi1": "6 O (3 at 2.30 and 3 at 2.50 Å)", "Bi2": "6 O (3 at 2.33 and 3 at 2.47 Å)", "Al": "6 O (3 at 1.88 and 3 at 1.97 Å) [AlO₆ octahedron, angles 83 to 97°]", "Cr": "6 O (3 at 1.97 and 3 at 2.03 Å) [CrO₆ octahedron, angles 84 to 97°]", "O1": "1 Al at 1.88 Å, 1 Cr at 2.03 Å (Al–O–Cr 161°) and 2 Bi at 2.33 and 2.50 Å", "O2": "1 Al at 1.97 Å, 1 Cr at 1.97 Å (Al–O–Cr 160°) and 2 Bi at 2.30 and 2.47 Å"}, "shortest_distances_of_other_pairs_Å": {"Bi–Cr": 3.01, "Bi–Al": 3.01, "Al–Cr": 3.85, "Bi–Bi": 3.86}, "lowest_mixture_of_other_formulas": [{"formula": "Bi4Al7CrO18", "space_group": "P2", "share_of_atoms": 0.429, "formation_energy_eV_per_atom": -2.663, "structure_is_from": "the Materials Project"}, {"formula": "Bi2O3", "space_group": "P2_1/c", "share_of_atoms": 0.357, "formation_energy_eV_per_atom": -1.373, "structure_is_from": "the Materials Project"}, {"formula": "Cr2O3", "space_group": "R-3c", "share_of_atoms": 0.214, "formation_energy_eV_per_atom": -2.375, "structure_is_from": "the Materials Project"}], "energy_above_that_mixture_meV_per_atom": 39}, "notes_on_the_results": {"notes": ["Through its 6 O, Bi1 shares a face with 1 Al, edges with 3 Cr, and corners with 6 Bi (Bi–O–Bi 107 to 108°) and 3 Al. Through its 6 O, Bi2 shares a face with 1 Cr, edges with 3 Al, and corners with 6 Bi (Bi–O–Bi 107 to 108°) and 3 Cr. Through its 6 O, Al shares a face with 1 Bi, edges with 3 Bi, and corners with 3 Bi and 6 Cr. Through its 6 O, Cr shares a face with 1 Bi, edges with 3 Bi, and corners with 3 Bi and 6 Al.", "Occupations of the d shells' natural orbitals, out of 1 for each spin, with U = 1 eV on Cr: Cr, majority 0.99 × 3, 0.30 × 2 and minority 0.23 × 2, 0.10 × 2, 0.09."]}, "run_times": {"relaxation_and_ground_state": ["The learned potential PET-OMat, first guess at the structure, which DFT may not use (10 atoms): 8 s on 4 vCPUs (AMD EPYC).", "r²SCAN+U single point, 6 runs (spin-polarised): from 8 s (10 atoms, 108 k-points, light settings) to 28 s (10 atoms, 7×7×7 k-mesh) on 4 vCPUs (AMD EPYC), summing to 78 s.", "r²SCAN+U single point, 4 runs (spin-polarised): from 8 s (20 atoms, 54 k-points, light settings) to 22 s (20 atoms, 196 k-points) on 16 vCPUs (AMD EPYC), summing to 55 s.", "r²SCAN+U relaxation (10 atoms, 98 k-points, spin-polarised, 7 steps): 14 s on 16 vCPUs (AMD EPYC).", "r²SCAN+U single point (10 atoms, 98 k-points, light settings): 5 s on 4 vCPUs (AMD EPYC).", "r²SCAN+U single point with band energies, 2 runs (20 atoms, 196 k-points, spin-polarised): 24 s (bands at 14 k-points) and 33 s (bands at 48 k-points) on 16 vCPUs (AMD EPYC).", "r²SCAN+U single point with band energies (20 atoms, 32 k-points, bands at 10 k-points, spin-polarised): 19 s on 4 vCPUs (AMD EPYC).", "r²SCAN+U+SOC single point with band energies, 2 runs (20 atoms, 32 k-points): 57 s (bands at 10 k-points) and 9.0 min (with a search for the band edges over many further k-points) on 16 vCPUs (AMD EPYC).", "Together these used 3.3 vCPU-hours."]}}